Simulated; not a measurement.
{"formula": "Y11Nb3O24", "space_group": "P1", "property": "band gap under pressure", "method": {"name": "r²SCAN, from cells of slightly less and more volume with the shape and atoms relaxed, at 0 K", "program": "dft", "known_error": "In our tests of r²SCAN on nine mostly stiff crystals without moments, the gap's dE/d ln V was on average 1.0 eV from the measured one and its dE/dP 7 meV per GPa, though a soft crystal's error per GPa can be many times that."}, "notes": ["The remaining notes are on the crystal's structure and ground state.", "In a wide-gap oxide of Ti, V, Nb, Ta, Mo or W, the gap in r²SCAN is typically 0 to 15% below the measured edge of absorption, by our tests."], "caution": "Some of these results are doubtful; see the notes after them.", "values": {"gap_slope_with_pressure_meV_per_GPa": null, "gap_slope_with_log_volume_eV": null, "least_direct_gap_slope_with_log_volume_eV": null, "hydrostatic_bulk_modulus_GPa": 154}, "structure": {"cell": {"a": 8.298, "b": 8.341, "c": 8.4, "alpha": 70.84, "beta": 72.43, "gamma": 71.55}, "sites": [["Y", "1a", 0, 0, 0], ["Y", "1a", 0.0204, 0.8065, 0.6688], ["Y", "1a", 0.1928, 0.3597, 0.8846], ["Y", "1a", 0.2224, 0.1716, 0.547], ["Y", "1a", 0.3222, 0.9756, 0.2096], ["Y", "1a", 0.4964, 0.4984, 0.4829], ["Y", "1a", 0.5272, 0.3044, 0.1543], ["Y", "1a", 0.6888, 0.8657, 0.3792], ["Y", "1a", 0.715, 0.6658, 0.0452], ["Y", "1a", 0.8331, 0.4644, 0.6923], ["Y", "1a", 0.8868, 0.1964, 0.3512], ["Nb", "1a", 0.1001, 0.5956, 0.2815], ["Nb", "1a", 0.4001, 0.6835, 0.8271], ["Nb", "1a", 0.6059, 0.0815, 0.7666], ["O", "1a", 0.0108, 0.3782, 0.4073], ["O", "1a", 0.034, 0.2408, 0.7827], ["O", "1a", 0.0963, 0.1706, 0.1104], ["O", "1a", 0.1175, 0.0065, 0.4537], ["O", "1a", 0.1865, 0.802, 0.1727], ["O", "1a", 0.2107, 0.8894, 0.7831], ["O", "1a", 0.2713, 0.5255, 0.0262], ["O", "1a", 0.2862, 0.5992, 0.6936], ["O", "1a", 0.3163, 0.4416, 0.3597], ["O", "1a", 0.3969, 0.2278, 0.6747], ["O", "1a", 0.4436, 0.0749, 0.354], ["O", "1a", 0.4725, 0.1635, 0.9811], ["O", "1a", 0.5074, 0.8576, 0.8767], ["O", "1a", 0.5357, 0.7502, 0.2789], ["O", "1a", 0.5816, 0.6678, 0.6145], ["O", "1a", 0.6076, 0.5138, 0.9248], ["O", "1a", 0.6816, 0.417, 0.2542], ["O", "1a", 0.6988, 0.2913, 0.6364], ["O", "1a", 0.7441, 0.9874, 0.5636], ["O", "1a", 0.777, 0.0915, 0.1902], ["O", "1a", 0.8136, 0.9446, 0.8689], ["O", "1a", 0.9042, 0.7136, 0.1715], ["O", "1a", 0.9418, 0.5673, 0.8504], ["O", "1a", 0.9678, 0.6764, 0.486]], "relaxed_in": "r²SCAN", "starting_structure": "a guess, made by putting other elements into another crystal's structure, and relaxing or resizing it with learned potentials"}, "ground_state": {"method": "r²SCAN", "program": "dft", "energy_above_hull_meV_per_atom": 0, "band_gap_eV": 3.73, "magnetic_order": "none"}, "notes_on_the_results": {"notes": ["With 2% less and more volume (steps of 0.02 in ln V), and the shape and atoms relaxed, the pressure changes by +3.27 and −2.88 GPa, which is a bulk modulus of 154 GPa. Each 1% of volume changes a by 0.31%, b by 0.28% and c by 0.40%, and the angles too.", "The r²SCAN gap changes by −34 meV when squeezed and by +47 meV when stretched. Those make no single slope. The squeezed side alone gives a dE/d ln V of 1.70 eV and the stretched side 2.36, and neither counts as a result.", "The least direct gap changes by −30 meV when squeezed and by +45 meV when stretched. Those make no single slope. The squeezed side alone gives a dE/d ln V of 1.51 eV and the stretched side 2.27, and neither counts as a result."]}, "run_times": {"this_property": ["r²SCAN relaxation in a fixed cell, 9 runs (38 atoms, 80 k-points): from 99 s (3 steps) to 3.7 min (6 steps) on 16 vCPUs (AMD EPYC), summing to 24 min.", "r²SCAN single point with band energies, 3 runs (38 atoms, 3×3×3 k-mesh): from 56 s (bands at 66 k-points) to 80 s (bands at 67 k-points) on 16 vCPUs (AMD EPYC), summing to 3.3 min.", "Together these used 7.4 vCPU-hours."]}}